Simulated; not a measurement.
{"formula": "KNaFe2Cl6", "space_group": "C2/c", "property": "magnetic ground state among collinear orders", "method": {"name": "r²SCAN+U+rVV10 (U = 2.5 eV on Fe)", "program": "dft", "known_error": "On oxides and halides with a U in our tests, it told rightly whether a magnet has a net moment or is an antiferromagnet in 158 of 184, missed measured ordered moments by 0.3 μB on average, and gave an order to 10 of 11 that really have none. Its competing phases and elements may have used any of our builds. Put on one zero, their energies agreed within 0.13 meV per atom in nine of ten, but about one magnetic run in fifty ended in another state."}, "notes": ["The moments are spins alone, and a site's is that within a sphere whose radius is about 0.4 of its atom's shortest bond.", "A label such as Cl1 counts that element's sites, in the structure's order.", "In our tests on five chlorides and bromides, the gap in r²SCAN with a U was up to 1.5 eV too narrow."], "caution": "Some of these results are doubtful; see the notes after them.", "structure": {"cell": {"a": 13.348, "b": 11.186, "c": 7.035, "beta": 102.44}, "sites": [["K", "4e", 0, 0.1718, 0.25], ["Na", "4e", 0, 0.5901, 0.25], ["Fe", "8f", 0.2217, 0.1022, 0.7371], ["Cl", "8f", 0.1076, 0.4021, 0.1276], ["Cl", "8f", 0.1417, 0.0401, -0.0009], ["Cl", "8f", 0.1464, 0.278, 0.6249]], "relaxed_in": "r²SCAN+U+rVV10 (U = 2.5 eV on Fe)", "starting_structure": "a calculated one from the Alexandria database"}, "values": {"magnetic_order": "antiferromagnetic", "kind_of_order_is_decided_in_this_method": true, "net_moment_μB_per_formula_unit": 0.0, "site_moments_μB": {"Fe": [3.48, -3.48], "Cl1": [0.04, -0.04], "Cl3": [0.04, -0.04]}, "list_of_orders": [{"order": "the ground state's order (spins opposed in all of the Fe–Fe pairs at 4.20 Å, all at 4.87 Å and none at 5.96 Å)", "energy_meV_per_magnetic_atom": -8.3}, {"order": "spins opposed in all of the Fe–Fe pairs at 4.20 Å, all at 4.87 Å and all at 5.96 Å", "energy_meV_per_magnetic_atom": -8.2}, {"order": "spins opposed in all of the Fe–Fe pairs at 4.20 Å, none at 4.87 Å and all at 5.96 Å", "energy_meV_per_magnetic_atom": -7.6}, {"order": "spins opposed in all of the Fe–Fe pairs at 4.20 Å, none at 4.87 Å and none at 5.96 Å", "energy_meV_per_magnetic_atom": -7.3}, {"order": "parallel spins", "energy_meV_per_magnetic_atom": 0}]}, "ground_state": {"method": "r²SCAN+U+rVV10", "program": "dft", "energy_above_hull_meV_per_atom": 54}, "notes_on_the_results": {"notes": ["By their coarse meshes of k-points, the list's energies can be several meV off.", "Spins are opposed in all of the Fe–Fe pairs at 4.20 Å and in all at 4.87 Å. The spins form alternating (001) layers, 3.4 Å apart.", "This is the lowest state found from 16 collinear starts. The list's distances and energies, per Fe, are from rougher runs with fewer k-points, on the structure relaxed from parallel spins. With the full k-points, and relaxed only where that promised a gain, this state lies 8.3 meV per Fe below parallel spins. Relaxing this order promised next to no gain, so its structure is the one to which the parallel start relaxed. The list leaves out further states, from −5.0 up.", "The electrons with a U may settle in several states, and this is the lowest that a search found in this cell."]}}